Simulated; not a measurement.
{"formula": "YCo2RuGa4", "space_group": "R-3m", "property": "relaxed structure and formation energy", "method": {"name": "r²SCAN", "program": "dft", "known_error": "On magnetic metals in our tests, it missed measured formation enthalpies by 0.08 eV per atom and volumes by 2% on average. Its competing phases and elements may have used any of our builds. Put on one zero, their energies agreed within 0.13 meV per atom in nine of ten, but about one magnetic run in fifty ended in another state."}, "notes": ["A learned potential took the relaxation's first steps, and DFT finished it. No distortion of lower symmetry was looked for, except any that an order of spins or orbitals brings, so the crystal may be unstable against one.", "The hull is built from a list of measured and predicted phases of these elements, in the same method. Most of those were relaxed by a learned potential and then loosely by DFT, which in a few left the potential's cell as it was.", "In our tests the cohesive energies of 22 transition metals missed by 0.4 eV per atom on average, and a compound carries its elements' errors in proportion.", "The states at the Fermi level are averaged over about 0.1 eV.", "A label such as Ga1 counts that element's sites, in the structure's order.", "Our list of phases has no other structure of this formula, so none was compared.", "r²SCAN puts the magnetic metals Cr, Fe and Co too low in energy beside many of their compounds, so one that has been made can seem unstable, most of all where that element is among its competing phases. In our tests, the formation energies of CoSb, Co₂P, Zr₂Co, HfCo₂, FeGe, FeSi and Cr₃Si lay about 0.1 to 0.2 eV per atom above measured ones, but those of Pt's alloys with Cr or Fe (CrPt₃, FePt, FePt₃ and Fe₃Pt) lay about as far below.", "r²SCAN can give a metal moments that are too large, or that the real one lacks, and can choose the wrong order."], "caution": "Some of these results are doubtful; see the notes after them.", "structure": {"cell": {"a": 4.06, "c": 26.07}, "sites": [["Y", "3a", 0, 0, 0], ["Co", "6c", 0, 0, 0.236], ["Ru", "3b", 0, 0, 0.5], ["Ga", "6c", 0, 0, 0.1304], ["Ga", "6c", 0, 0, 0.4033]], "relaxed_in": "r²SCAN", "before_relaxation": {"source": "a calculated one from the Alexandria database", "space_group": "R-3m", "cell": {"a": 4.096, "c": 25.931}, "sites": [["Y", "3a", 0, 0, 0], ["Co", "6c", 0, 0, 0.2366], ["Ru", "3b", 0, 0, 0.5], ["Ga", "6c", 0, 0, 0.1295], ["Ga", "6c", 0, 0, 0.4021]]}}, "values": {"formation_energy_eV_per_atom": -0.341, "energy_above_hull_meV_per_atom": 114, "cohesive_energy_eV_per_atom": 4.24, "band_gap_eV": 0.0, "states_at_fermi_level_per_eV_per_atom": 0.41, "unenhanced_sommerfeld_coefficient_mJ_per_K2_per_mol_of_atoms": 0.97, "density_g_per_cm3": 7.86, "volume_Å3_per_atom": 15.5, "magnetic_order": "antiferromagnetic", "kind_of_order_is_decided_in_this_method": true, "net_moment_μB_per_formula_unit": 0.0, "dimensions_of_bonding": 3, "is_polar": false, "nearest_neighbours_Å": {"Co–Ga": 2.45, "Ru–Ga": 2.52, "Y–Ga": 2.97}, "neighbours": {"Y": "6 Ga at 2.97 Å and 6 Co at 3.45 Å [2 more Ga at 3.40 Å]", "Co": "7 Ga (3 at 2.45, 3 at 2.50 and 1 at 2.75 Å), 3 Ru at 2.96 Å and 3 Y at 3.45 Å", "Ru": "8 Ga (2 at 2.52 and 6 at 2.53 Å) and 6 Co at 2.96 Å", "Ga1": "4 Co (3 at 2.50 and 1 at 2.75 Å), 3 Ru at 2.53 Å and 6 Ga (3 at 2.82 and 3 at 3.01 Å)", "Ga2": "3 Co at 2.45 Å, 1 Ru at 2.52 Å, 3 Ga at 2.82 Å and 3 Y at 2.97 Å"}, "lowest_mixture_of_other_formulas": [{"formula": "YCo6Ga6", "space_group": "Immm", "share_of_atoms": 0.406, "formation_energy_eV_per_atom": -0.31, "structure_is_from": "the Materials Project"}, {"formula": "Y2Ru5Ga9", "space_group": "I4/mmm", "share_of_atoms": 0.4, "formation_energy_eV_per_atom": -0.569, "structure_is_by_analogy": true}, {"formula": "YGa2", "space_group": "P6/mmm", "share_of_atoms": 0.131, "formation_energy_eV_per_atom": -0.773, "structure_is_from": "the Materials Project"}, {"formula": "Co", "share_of_atoms": 0.062}], "energy_above_that_mixture_meV_per_atom": 114}, "notes_on_the_results": {"notes": ["The formation energy is relative to hcp Y (ferromagnetic in r²SCAN, unlike the real metal; the moments lower that metal by about 40 meV per Y atom), ferromagnetic fcc Co (lower in r²SCAN than its usual form), hcp Ru and α-Ga.", "In its magnetic order, a distortion strains the crystal by up to 0.3%, which is averaged out in the structure that is given."]}, "run_times": {"relaxation_and_ground_state": ["The learned potential PET-OMat, first guess at the structure, which DFT may not use (8 atoms): 10 s on 4 vCPUs (AMD EPYC).", "r²SCAN single point, 7 runs (8 atoms): from 5 s (100 k-points, spin-polarised) to 18 s (338 k-points, spin-polarised, light settings) on 4 vCPUs (AMD EPYC), summing to 76 s.", "r²SCAN single point, 10 runs (spin-polarised): from 11 s (16 atoms, 169 k-points, light settings) to 43 s (16 atoms, 196 k-points, light settings) on 16 vCPUs, summing to 3.8 min.", "r²SCAN relaxation, 5 runs (spin-polarised): from 11 s (8 atoms, 392 k-points, 5 steps) to 27 s (16 atoms, 144 k-points, 5 steps) on 16 vCPUs, summing to 83 s.", "r²SCAN single point with band energies (16 atoms, 400 k-points, bands at 270 k-points, spin-polarised): 69 s on 16 vCPUs (Intel Xeon).", "Together these used 1.8 vCPU-hours."]}}